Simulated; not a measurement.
{"property": "core-level binding energies and their shifts (XPS)", "surface": "bare Si(100), with buckled dimers (p(2×2))", "species": "SiMe3(OH) (hydroxytrimethylsilane), adsorbed whole. Its O is bonded to 1 Si of the surface.", "structure_from": "r²SCAN+rVV10 in our DFT code relaxed it, after a search with a learned potential. It's the lowest structure found in which the adsorbate stays whole, but the search also met a lower product of a reaction. In that functional it lies at -1.37 eV from the clean slab and the free adsorbate.", "series": ["Core levels after adsorption of trimethylsilyl compounds, Me3SiX, on bare Si(100), with buckled dimers (p(2×2)), changing the group X", "Core levels after adsorption of SiMe3(OH) on Si(100), changing how the surface is ended"], "slab": "The slab was cut from the bulk crystal, with 7 atomic layers and an H-capped back. The lowest 2 layers and their H are held. Here its cell has 57 Si, 26 H, 3 C and O in all, on 1.18 nm², which makes 0.85 of the added species per nm². The p(2×2) buckling stands in for the real face's closely related c(4×2).", "definition": "A binding energy is the energy that takes one electron out of that atom's core shell, with the other electrons relaxed and the nuclei held, as in the main line of an X-ray photoelectron spectrum (XPS). It counts from the clean face's vacuum level, with the substrate's own lines held where they are on the clean face, as spectra are aligned in practice. A measured spectrum counts from the sample's Fermi level, and so lies several eV lower, so it's the distances between the lines here, the substrate's included, that compare with one. A shift is this line less the other, so that a positive one is a higher binding energy. Its initial-state part is the change in the depth of the shell's Kohn–Sham level without a hole, and its final-state part is the rest, which is negative where the hole is better screened. Satellites, multiplets and vibrations are left out.", "method": "Plane-wave PAW DFT in VASP 6.6.1, in r²SCAN, HSE06 and PBEsol, all on that one structure, with a cutoff of 450 eV, real-space projectors, Gaussian smearing of 0.05 eV, a shifted 2×2 mesh, and the Coulomb kernel cut off across the vacuum. The PAW files are Si_GW, H, C and O. Each energy is the difference of two self-consistent total energies, with and without the hole (ΔSCF). The hole is spherical and has no spin, and the rest of the core is frozen. The runs have no spin. The electron leaves the slab. Our own classical correction turns the thin slab, with a hole in every cell, into a thick solid with one hole. It treats the hole as a charge in a layered dielectric (after Komsa and Pasquarello, Phys. Rev. Lett. 110, 095505, 2013), whose permittivity is the slab's own answer to a field in r²SCAN. With a hole the bands' fillings are held, with few or no empty bands, so VASP's warnings of too few bands and of their order are expected. The energy is minimised until a step gains under 3 meV, or for at most 16 steps (twice, if those still gain over 30), in PBEsol from the ground state's orbitals, and then in each other functional from the last one's. That aims at the state which grows out of the ground state, though where the hole pulls an empty level down, electrons can drift into it. HSE06 took one point of that mesh, plus r²SCAN's change from there to the whole mesh. Charges are Bader's, from critic2, and count the hole's own. They're only a rough guide to a shift, since a hole makes its atom's basin swell, and the border between two atoms of one element moves easily. So a species' gain of Bader electrons overstates what the hole draws from the slab, most of all where its atom is bonded to the surface. A bond here is a distance within about 0.4 Å of the sum of two covalent radii.", "scale": "The calculation gives only differences, so each functional is made to match one measured line of each element, which no shift depends on: Si 2p3/2 at 107.1 eV in SiH4 gas (our estimate from the 107.3 eV that Ozaki et al., 2016 give for Si 2p, which we take for the doublet's centre); O 1s at 539.9 eV in H2O gas (as given by Ozaki et al., 2016); C 1s at 290.84 eV in CH4 gas (as given by Wang and Chong, 2025).", "known_errors": "Our lab check was on bare and ended faces of Si, Ge, diamond and SiC, small organic molecules on Si and Ge, and bare III–V faces. r²SCAN missed 31 measured shifts between two lines of one element in one sample by 0.12 eV on average, or 25% of their mean size (HSE06 by 0.12 eV and PBEsol by 0.14 eV), and by 0.6 at most, and had the right sign in 24 of the 25 of 0.2 eV or more. It missed 6 distances between lines of unlike elements by 0.17 eV on average, or 0.06% (HSE06 by 0.16 eV and PBEsol by 0.24 eV), and by 0.3 at most. In a change of those from one species or surface to another it missed by 0.23 eV, or 25% of the changes' mean size. That met our own marks. It had no case like this one, with such a species on this sort of substrate, so these values' errors may be larger. On the molecules by which we chose the PAW files, r²SCAN's shifts differed on average from those of all-electron PySCF, whose whole core relaxes, by 0.18 eV for Si (7%; 6 molecules; 0.11 eV in the final-state part alone), 0.03 eV for O (2%; 8 molecules; 0.05 eV in the final-state part alone) and 0.05 eV for C (1%; 10 molecules; 0.03 eV in the final-state part alone). In tests on a few insulators and semiconductors, a line moved by 0.03 eV on average and 0.16 at most with the holes twice as far apart, at the same coverage (21 holes, in PBEsol); by 0.03 eV on average and 0.10 at most with a thicker slab (9 holes, in PBEsol); by 0.01 eV on average and 0.08 at most with a finer k-mesh (15 holes, in PBEsol); by 0.03 eV on average and 0.13 at most with a cutoff of 600 eV and exact projectors (9 holes, in r²SCAN). No shift of a surface species from a free molecule was checked against measurements, and such a one also has the error of the face's vacuum level. The lines are for this coverage, and include the field of the species in the other cells. In three PBEsol tests outside metals, a quarter of the coverage moved a line by 0.14 to 0.37 eV, or 14 to 27% of the species' change to the vacuum level. A line also depends on its structure: bonds 0.02 Å shorter moved one molecule's Hf 4f by 0.22 eV.", "substrate": {"about": "Its own lines are of a hole on one atom near the clean slab's middle, which is only 4 Å under its outermost atoms, moved by their initial-state shifts to the mean of that element's atoms there.", "binding_energy_eV": {"Si 2p3/2": {"r²SCAN": 104.24, "HSE06": 104.29, "PBEsol": 104.34}}, "standard_deviation_of_those_atoms'_levels_in_r²SCAN_eV": {"Si": 0.17}, "electronic_permittivity_in_the_slab's_middle_in_r²SCAN": 12.6, "change_of_the_vacuum_level_from_the_clean_face's_in_r²SCAN_eV": -1.18}, "lines": [{"line": "Si 2p3/2", "atom": "Si1", "which_is": "Si in SiMe3(OH), bonded to O and 3 C", "atoms_like_it_with_itself": 1, "bond_lengths_ang": {"O": [1.75], "C": [1.84, 1.85, 1.85]}, "height_over_the_clean_face's_outermost_heavy_atom_ang": 2.7, "binding_energy_eV": {"r²SCAN": 107.08, "HSE06": 107.1, "PBEsol": 106.95}, "shifts": [{"from": "the substrate's own line", "eV": {"r²SCAN": 2.84, "HSE06": 2.81, "PBEsol": 2.61}, "initial-state_part_in_r²SCAN_eV": 1.02, "final-state_part_in_r²SCAN_eV": 1.82}, {"from": "free SiMe3(OH)'s Si bonded to O and 3 C", "eV": {"r²SCAN": 0.61, "HSE06": 0.6, "PBEsol": 0.5}, "initial-state_part_in_r²SCAN_eV": 2.13, "final-state_part_in_r²SCAN_eV": -1.52}], "in_r²SCAN": {"bader_charge_without_and_with_the_hole_e": [2.88, 2.08], "species'_gain_of_bader_electrons_with_the_hole": 0.16, "correction_for_the_hole's_images_already_included_eV": 3.05}}, {"line": "O 1s", "atom": "O2", "which_is": "O in SiMe3(OH), bonded to H and Si, and to Si of the surface", "atoms_like_it_with_itself": 1, "bond_lengths_ang": {"H": [0.98], "Si": [1.75], "surface Si": [1.86]}, "height_over_the_clean_face's_outermost_heavy_atom_ang": 1.2, "binding_energy_eV": {"r²SCAN": 539.06, "HSE06": 539.01, "PBEsol": 538.91}, "shifts": [{"from": "free SiMe3(OH)'s O bonded to H and Si", "eV": {"r²SCAN": 0.93, "HSE06": 0.92, "PBEsol": 0.76}, "initial-state_part_in_r²SCAN_eV": 3.55, "final-state_part_in_r²SCAN_eV": -2.62}], "in_r²SCAN": {"bader_charge_without_and_with_the_hole_e": [-1.56, -0.99], "species'_gain_of_bader_electrons_with_the_hole": 0.26, "correction_for_the_hole's_images_already_included_eV": 2.69}}, {"line": "C 1s", "atom": "C3", "which_is": "C in SiMe3(OH), bonded to 3 H and Si", "atoms_like_it_with_itself": 3, "bond_lengths_ang": {"H": [1.09, 1.09, 1.09], "Si": [1.85]}, "height_over_the_clean_face's_outermost_heavy_atom_ang": 3.1, "binding_energy_eV": {"r²SCAN": 289.78, "HSE06": 289.78, "PBEsol": 289.75}, "shifts": [{"from": "free SiMe3(OH)'s C bonded to 3 H and Si", "eV": {"r²SCAN": -0.08, "HSE06": -0.1, "PBEsol": -0.16}, "initial-state_part_in_r²SCAN_eV": 1.45, "final-state_part_in_r²SCAN_eV": -1.53}], "in_r²SCAN": {"bader_charge_without_and_with_the_hole_e": [-0.81, -1.46], "species'_gain_of_bader_electrons_with_the_hole": 0.13, "range_of_the_like_atoms'_initial-state_shifts_from_this_one_eV": [-0.09, 0.27], "correction_for_the_hole's_images_already_included_eV": 3.09}}, {"line": "Si 2p3/2", "atom": "Si4", "which_is": "surface Si bonded to 3 Si, and to O of the species", "atoms_like_it_with_itself": 1, "bond_lengths_ang": {"Si": [2.36, 2.36, 2.42], "species O": [1.86]}, "height_over_the_clean_face's_outermost_heavy_atom_ang": -0.4, "binding_energy_eV": {"r²SCAN": 105.25, "HSE06": 105.32, "PBEsol": 105.26}, "shifts": [{"from": "the substrate's own line", "eV": {"r²SCAN": 1.0, "HSE06": 1.02, "PBEsol": 0.92}, "initial-state_part_in_r²SCAN_eV": 0.85, "final-state_part_in_r²SCAN_eV": 0.15}], "in_r²SCAN": {"bader_charge_without_and_with_the_hole_e": [0.24, -0.5], "correction_for_the_hole's_images_already_included_eV": 2.39}}], "agreement_of_the_functionals": {"shifts_whose_sign_they_agree_on": 4, "shifts_whose_sign_they_disagree_on": 0, "other_shifts_within_0.1_eV_of_zero_in_one_or_more": 1, "their_mean_span": "0.14 eV, or 13% of the shifts' mean size"}, "clean_face's_top_atoms'_binding_energies_in_r²SCAN_eV": ["Si bonded to 3 Si, 0.0 Å deep: 103.74", "Si bonded to 4 Si, 1.5 Å deep: 104.27", "Si bonded to 3 Si, 0.7 Å deep: 104.46"], "structure": {"about": "In Å, with z along the outward normal. The atoms with lines are numbered, and the rest of the species and the slab's nearest atoms follow.", "cell_ang": [[10.872, 0.0, 0.0], [0.0, 10.872, 0.0], [0.0, 0.0, 25.0]], "atoms": ["Si1 0.00 0.00 0.00", "O2 0.85 0.37 -1.49", "C3 0.51 -1.71 0.48", "Si4 1.18 -0.49 -3.11", "C -1.80 0.15 -0.38", "H -2.38 -0.06 0.52", "H -2.10 -0.58 -1.13", "H -2.06 1.15 -0.73", "C 0.63 1.33 1.13", "H 1.71 1.28 1.26", "H 0.18 1.22 2.12", "H 0.37 2.32 0.76", "H 0.03 -1.98 1.43", "H 0.19 -2.44 -0.26", "H 1.59 -1.80 0.60", "H 1.50 1.11 -1.42", "Si 2.06 1.38 -4.24", "Si -0.77 -1.39 -4.08", "Si 2.85 -2.16 -2.63", "Si 3.65 2.31 -2.70", "Si -2.62 3.28 -2.69", "Si -1.72 -3.10 -2.71", "Si 0.55 -2.61 -5.62", "Si 3.30 0.07 -5.70", "Si 4.47 -1.28 -4.13", "Si 1.94 -3.81 -4.10"]}, "run_times": ["the ground state of a slab in VASP, in PBEsol and then r²SCAN, with its answer to a field (87 atoms): 462 s on 16 vCPUs (AMD EPYC).", "the ground state of a slab in VASP, in PBEsol and then r²SCAN and then HSE06 (87 atoms): 374 s on 16 vCPUs (Intel Xeon).", "a core hole of a slab in VASP, in PBEsol and then r²SCAN, 4 runs (87 atoms): 248 to 285 s each on 16 vCPUs (AMD EPYC).", "a core hole of a slab in VASP, in PBEsol and then r²SCAN and then HSE06, 4 runs (87 atoms): 332 to 521 s each on 16 vCPUs (AMD EPYC, Intel Xeon)."]}